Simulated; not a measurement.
{"formula": "Fr3YS3", "space_group": "C2/m", "property": "electric field gradients and quadrupole couplings", "method": {"name": "r²SCAN+rVV10", "program": "dft", "known_error": "In our tests on 74 crystals, 83 quadrupole couplings of various elements lay typically 10% from the measured ones, and within 25% four times in five, though small ones can be far off."}, "notes": ["The gradients are for atoms at rest. Vzz is the tensor's principal value of largest size. A coupling is the size of eQVzz/h, for the isotope's tabulated quadrupole moment Q (Stone, IAEA, INDC(NDS)-0833, 2021). A site's number counts its element's sites in the structure's order.", "We haven't compared a gradient at Fr1, Fr2 and Fr3 with measurement, so the known error doesn't cover it.", "The values leave out spin–orbit coupling.", "The remaining notes are on the crystal's structure and ground state.", "Nearly all the compounds of Fr from which the hull is built are copies of like elements' compounds, so a missing competing phase is likelier than usual.", "The gap in r²SCAN+rVV10 is typically 20 to 30% too narrow, by our tests."], "caution": "Some of these results are doubtful; see the notes after them.", "values": {"sites": {"Fr1": {"Vzz_1e21_V_per_m2": 2.92, "asymmetry": 0.43}, "Fr2": {"Vzz_1e21_V_per_m2": 16.2, "asymmetry": 0.93}, "Fr3": {"Vzz_1e21_V_per_m2": -14.0, "asymmetry": 0.12}, "Y": {"Vzz_1e21_V_per_m2": 7.91, "asymmetry": 0.38}, "S1": {"Vzz_1e21_V_per_m2": -1.66, "asymmetry": 0.49, "Vzz_axis": "at 46° to its shortest bond (to Y)", "isotope": "33S", "quadrupole_coupling_size_MHz": 2.79, "highest_NQR_line_MHz": 1.45}, "S2": {"Vzz_1e21_V_per_m2": -2.74, "asymmetry": 0.54, "Vzz_axis": "towards a neighbouring Y", "isotope": "33S", "quadrupole_coupling_size_MHz": 4.59, "highest_NQR_line_MHz": 2.4}}}, "structure": {"cell": {"a": 9.57, "b": 14.302, "c": 8.638, "beta": 102.46}, "sites": [["Fr", "4g", 0, 0.1781, 0], ["Fr", "4h", 0, 0.26, 0.5], ["Fr", "4i", 0.3755, 0, 0.1415], ["Y", "4i", 0.1723, 0, 0.6451], ["S", "4i", 0.0976, 0, 0.3319], ["S", "8j", 0.1998, 0.3548, 0.224]], "relaxed_in": "r²SCAN+rVV10", "starting_structure": "a guess, made by putting other elements into another crystal's structure, with its cell estimated from like compounds, by learned potentials and a fit to DFT's volumes"}, "ground_state": {"method": "r²SCAN+rVV10", "program": "dft", "energy_above_hull_meV_per_atom": 59, "magnetic_order": "none"}, "notes_on_the_results": {"notes": ["By Löwdin's projections, S1's p orbital along the axis of Vzz holds 1.68 electrons, and the two across it 1.68 each on average; S2's p orbital along the axis of Vzz holds 1.70 electrons, and the two across it 1.73 each on average. These counts move charge from anions to cations, so they compare only between sites with like neighbours, and to about 0.03 electron. In our tests an imbalance of under 0.2 electron followed the gradient poorly.", "Where the asymmetry is near 1, Vzz's sign and axis say little."]}, "run_times": {"this_property": ["r²SCAN+rVV10 single point with electric field gradients (14 atoms, 84 k-points): 18 s on 16 vCPUs (Intel Xeon).", "r²SCAN+rVV10 single point (14 atoms, 84 k-points): 14 s on 16 vCPUs (AMD EPYC).", "Together these used 8.5 vCPU-minutes."]}}